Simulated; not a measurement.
{"formula": "NaCoInF6", "space_group": "P-31c", "property": "electric field gradients and quadrupole couplings", "method": {"name": "r²SCAN+U (U = 2.3 eV on Co)", "program": "dft", "known_error": "In our tests on 74 crystals, none a known magnet or with a U, 83 quadrupole couplings lay typically 10% from the measured ones, but small ones can be far off, and in four salts with nearly degenerate d orbitals Fe's Mössbauer splittings were mostly 1.6 to 3 times too large."}, "notes": ["The gradients are for atoms at rest. Vzz is the tensor's principal value of largest size. A coupling is the size of eQVzz/h, for the isotope's tabulated quadrupole moment Q (Stone, IAEA, INDC(NDS)-0833, 2021).", "Spin–orbit coupling is left out, which can move the gradients at and beside In. In our tests it moved some heavy elements' by next to nothing, and Bi's in Bi₂Se₃ by over half.", "The gradients are those of the magnetic state, whose order, uneven filling of the orbitals or slight distortion can give a site a gradient or an asymmetry that the structure's symmetry forbids. Where it makes a site's atoms differ, the largest is given. An NQR line leaves out the hyperfine field of that order, which would split it.", "The remaining notes are on the crystal's structure and ground state.", "In our tests on five chlorides and bromides, the gap in r²SCAN with a U was up to 1.5 eV too narrow. We have tested no fluoride, whose gap may be several eV too narrow.", "r²SCAN+U can choose the wrong magnetic order, or give one to a crystal that really has none."], "caution": "The crystal's structure or ground state is in some doubt; see the notes after the results.", "values": {"sites": {"Na": {"Vzz_1e21_V_per_m2": 0.163, "asymmetry": 0.0, "isotope": "23Na", "quadrupole_coupling_size_MHz": 0.409, "highest_NQR_line_MHz": 0.205}, "Co": {"Vzz_1e21_V_per_m2": 9.65, "asymmetry": 0.0, "isotope": "59Co", "quadrupole_coupling_size_MHz": 98.0, "highest_NQR_line_MHz": 21.0}, "In": {"Vzz_1e21_V_per_m2": 6.69, "asymmetry": 0.0, "Vzz_axis": "along c", "isotope": "115In", "quadrupole_coupling_size_MHz": 125, "highest_NQR_line_MHz": 20.8}, "F": {"Vzz_1e21_V_per_m2": -7.1, "asymmetry": 0.74}}}, "structure": {"cell": {"a": 5.474, "c": 9.407}, "sites": [["Na", "2b", 0, 0, 0], ["Co", "2c", "1/3", "2/3", 0.25], ["In", "2d", "2/3", "1/3", 0.25], ["F", "12i", 0.0051, 0.356, 0.1366]], "relaxed_in": "r²SCAN+U (U = 2.3 eV on Co)", "starting_structure": "a calculated one from the Alexandria database"}, "ground_state": {"method": "r²SCAN+U", "program": "dft", "energy_above_hull_meV_per_atom": 23, "magnetic_order": "ferromagnetic", "kind_of_order_is_decided_in_this_method": false}, "notes_on_the_results": {"notes": ["By Löwdin's projections, In's p orbital along the axis of Vzz holds 0.30 electrons, and the two across it 0.34 each on average. These counts move charge from anions to cations, so they compare only between sites with like neighbours, and to about 0.03 electron. In our tests an imbalance of under 0.2 electron followed the gradient poorly.", "The remaining notes are on the crystal's structure and ground state.", "The magnetic order is undecided, since the lowest states are too close to rank with confidence.", "The electrons with a U may settle in several states, and this is the lowest that a search found in this cell."]}, "run_times": {"this_property": ["r²SCAN+U single point with electric field gradients (18 atoms, 196 k-points, spin-polarised): 24 s on 16 vCPUs (Intel Xeon).", "r²SCAN+U single point (18 atoms, 196 k-points, spin-polarised): 11 s on 16 vCPUs (AMD EPYC).", "Together these used 9.3 vCPU-minutes."]}}